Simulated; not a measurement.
{"material": "amorphous Sn₀.₈Zr₀.₂O₂ on 4H-SiC", "family": "amorphous insulators on GaN and silicon carbide", "design": {"channel": "4H-SiC", "host": "Sn", "guest": "Zr", "share": 0.2, "nitrogen": 0}, "what": "one cell of amorphous Sn₀.₈Zr₀.₂O₂", "formula": "Sn28Zr7O70", "method": "Quenched from the melt with the learned potential PET-MAD, which also gave the vibrations, and relaxed with its cell in r²SCAN (our DFT code). The gap with vibrations is from one snapshot, so its difference from the gap at rest is noisy. A gap is at Γ. It passes over one filled level for every 20 anions, and up to as many empty ones that are spread over fewer than ten atoms. The optical permittivity is from r²SCAN in VASP.", "check_against_measurements": {"summary": "Barriers for holes were compared with 18 photoemission values from three groups, mostly of simple oxides on GaN. A change of insulator within one group's values was 0.63 eV off, against 1.03 eV for predicting no change, but among the metal oxides alone it was hardly better than predicting no change. Barriers for electrons failed the same check (1.6 eV off, no better than no change), and oxynitrides, the interface's own dipole and the other properties are unchecked.", "properties": {"barrier for holes": {"bar": "missed, with an error in a change of 0.63 eV, where 0.5 was allowed and predicting no change gives 1.03", "least_change_taken_as_resolved": "0.65 eV"}}, "failed": {"barrier for electrons": "an error in a change of 1.63 eV, against a bar of 0.50 and 1.60 for predicting no change"}}, "known_limit": "Against 12 measured cases on GaN and SiC, ten of this method's conduction edges were within about 0.8 eV, as often high as low. MgO's was about 3 eV too low, and that of an oxide of Al and Ti 1.5 eV too high. So a change in the barrier for electrons between insulators was no better than predicting none.", "caveats": ["By our own rule, a cell is partly crystallised if its cations' strongest Bragg peak is over half a perfect crystal's. Glassy ones have 0.15 to 0.4 of it, and some lie between.", "The hybrid's gaps of these glasses can miss those of real films by about 2 eV either way. Silica's is 9.9 eV against a measured 8.9 (Afanas'ev and Stesmans, 2000), and MgO's barriers on GaN are 2.3 eV for holes and 0.1 for electrons, against a measured 1.2 and 2.8 (Supardan and colleagues, 2019)."], "quench_ps": 14.4, "partly_crystallised": false, "density_g_cm3": 5.963, "optical_permittivity_zz": 4.021, "gap_ev": {"r2scan": 2.125, "hse06": 3.123, "dielectric_dependent_pbe0": 3.848, "dielectric_dependent_pbe0_with_vibrations": 3.67}, "cations": {"Sn": {"anions_around": 5.786, "median_bond_angstrom": 2.065}, "Zr": {"anions_around": 6.857, "median_bond_angstrom": 2.127}}, "largest_force_left_ev_angstrom": 0.025, "structure_from_learned_potential": {"lattice_angstrom": [[11.302, 0.0, 0.0], [0.0, 11.302, 0.0], [0.0, 0.0, 11.302]], "sites_fractional": [["O", 0.6014, 0.8528, 0.4266], ["O", 0.1583, 0.0624, 0.9833], ["O", 0.7215, 0.9214, 0.9], ["O", 0.441, 0.4708, 0.9069], ["O", 0.9806, 0.5586, 0.1187], ["O", 0.3835, 0.9735, 0.6107], ["O", 0.9926, 0.9858, 0.7825], ["Zr", 0.8869, 0.9186, 0.2156], ["Sn", 0.3579, 0.1992, 0.1852], ["O", 0.385, 0.364, 0.2405], ["Sn", 0.9195, 0.6483, 0.8312], ["O", 0.6076, 0.6499, 0.8963], ["O", 0.8352, 0.7678, 0.322], ["Zr", 0.0117, 0.3801, 0.3569], ["Zr", 0.71, 0.487, 0.9591], ["O", 0.8097, 0.7715, 0.7612], ["Sn", 0.2039, 0.1, 0.4053], ["O", 0.8163, 0.6448, 0.9831], ["O", 0.9441, 0.7734, 0.1373], ["O", 0.1819, 0.1073, 0.7434], ["Sn", 0.0494, 0.1346, 0.6363], ["Sn", 0.4303, 0.9904, 0.9667], ["Sn", 0.8255, 0.2891, 0.7842], ["O", 0.7531, 0.6629, 0.5425], ["O", 0.6066, 0.1169, 0.5037], ["O", 0.4062, 0.6321, 0.1165], ["Sn", 0.1328, 0.9152, 0.8733], ["O", 0.7633, 0.46, 0.1456], ["O", 0.0094, 0.3206, 0.1777], ["O", 0.6964, 0.2849, 0.3643], ["Sn", 0.3067, 0.5179, 0.2079], ["O", 0.9201, 0.0207, 0.0531], ["O", 0.7994, 0.1862, 0.1283], ["O", 0.0591, 0.9836, 0.223], ["Zr", 0.0406, 0.1418, 0.1104], ["O", 0.3341, 0.2693, 0.0202], ["Sn", 0.7891, 0.1585, 0.469], ["O", 0.9344, 0.8085, 0.5423], ["O", 0.2425, 0.5067, 0.6154], ["Sn", 0.4359, 0.6522, 0.9529], ["O", 0.4972, 0.37, 0.501], ["O", 0.8758, 0.0976, 0.6172], ["O", 0.2842, 0.7492, 0.5419], ["Zr", 0.8313, 0.6267, 0.1997], ["Sn", 0.9283, 0.6161, 0.5101], ["Sn", 0.5205, 0.2375, 0.3961], ["Sn", 0.7454, 0.0652, 0.011], ["O", 0.5979, 0.3576, 0.0401], ["O", 0.3913, 0.1304, 0.8611], ["O", 0.8558, 0.3756, 0.9412], ["Zr", 0.4922, 0.2807, 0.9148], ["O", 0.1391, 0.2295, 0.5058], ["Sn", 0.7723, 0.8435, 0.4666], ["Sn", 0.5937, 0.3702, 0.645], ["O", 0.0423, 0.752, 0.9092], ["O", 0.0085, 0.4486, 0.5326], ["O", 0.3427, 0.6583, 0.8006], ["O", 0.752, 0.2987, 0.6144], ["O", 0.3206, 0.9018, 0.8563], ["O", 0.1885, 0.7226, 0.2272], ["O", 0.1956, 0.8391, 0.034], ["O", 0.5266, 0.7936, 0.6816], ["Sn", 0.03, 0.42, 0.0252], ["Sn", 0.0974, 0.69, 0.0765], ["O", 0.3568, 0.0166, 0.1306], ["O", 0.8192, 0.9998, 0.3797], ["O", 0.0889, 0.6779, 0.449], ["O", 0.0782, 0.2614, 0.9691], ["O", 0.5415, 0.1959, 0.2209], ["O", 0.7122, 0.9308, 0.62], ["Sn", 0.3468, 0.8173, 0.6981], ["Zr", 0.6616, 0.6713, 0.7012], ["O", 0.1708, 0.4699, 0.3364], ["O", 0.9927, 0.2908, 0.7229], ["O", 0.372, 0.1474, 0.3692], ["O", 0.0929, 0.0051, 0.5162], ["O", 0.655, 0.346, 0.8229], ["O", 0.7236, 0.9248, 0.1277], ["Sn", 0.3652, 0.4794, 0.7446], ["O", 0.5036, 0.8295, 0.9907], ["O", 0.2496, 0.9319, 0.369], ["Sn", 0.6875, 0.3045, 0.1855], ["O", 0.6697, 0.6772, 0.1477], ["Sn", 0.2245, 0.2051, 0.8805], ["O", 0.1658, 0.8399, 0.7088], ["O", 0.9291, 0.2315, 0.3963], ["O", 0.8943, 0.527, 0.3535], ["O", 0.448, 0.3159, 0.7345], ["O", 0.1851, 0.1679, 0.2348], ["Sn", 0.1165, 0.8324, 0.5365], ["Sn", 0.245, 0.5916, 0.4566], ["Sn", 0.5422, 0.9495, 0.555], ["Sn", 0.681, 0.7857, 0.0134], ["O", 0.1902, 0.5221, 0.064], ["Sn", 0.084, 0.4491, 0.698], ["O", 0.0336, 0.5081, 0.8668], ["O", 0.2221, 0.3716, 0.7943], ["O", 0.7758, 0.5379, 0.7767], ["O", 0.0036, 0.6164, 0.6759], ["O", 0.5351, 0.5363, 0.6746], ["Sn", 0.8239, 0.9588, 0.7541], ["O", 0.3782, 0.5911, 0.3526], ["Sn", 0.2233, 0.8965, 0.2005], ["O", 0.7915, 0.126, 0.8427], ["O", 0.5707, 0.1101, 0.9848]]}, "structure_after_r2scan": {"lattice_angstrom": [[11.559, -0.027, -0.241], [-0.027, 10.829, 0.281], [-0.241, 0.281, 11.319]], "sites_fractional": [["O", 0.5742, 0.866, 0.4199], ["O", 0.1646, 0.0599, 0.9885], ["O", 0.715, 0.9277, 0.8763], ["O", 0.4443, 0.4654, 0.896], ["O", 0.9831, 0.5449, 0.1466], ["O", 0.3657, 0.9963, 0.5992], ["O", 0.9882, 0.9733, 0.7744], ["Zr", 0.8773, 0.9293, 0.2172], ["Sn", 0.3682, 0.1832, 0.1862], ["O", 0.3879, 0.355, 0.2529], ["Sn", 0.9299, 0.6493, 0.8287], ["O", 0.6171, 0.6461, 0.8733], ["O", 0.7947, 0.7712, 0.3068], ["Zr", 0.0016, 0.396, 0.3392], ["Zr", 0.7216, 0.4843, 0.9644], ["O", 0.811, 0.7686, 0.7575], ["Sn", 0.2464, 0.0739, 0.4692], ["O", 0.831, 0.6443, 0.979], ["O", 0.9422, 0.7695, 0.1585], ["O", 0.1753, 0.0939, 0.762], ["Sn", 0.0473, 0.1256, 0.6415], ["Sn", 0.4381, 0.9836, 0.9699], ["Sn", 0.8356, 0.3199, 0.7807], ["O", 0.7356, 0.6584, 0.5403], ["O", 0.6035, 0.1351, 0.5116], ["O", 0.406, 0.6219, 0.1111], ["Sn", 0.1333, 0.9166, 0.8828], ["O", 0.7828, 0.4398, 0.1492], ["O", 0.0213, 0.3047, 0.1805], ["O", 0.6918, 0.3017, 0.3611], ["Sn", 0.3086, 0.5177, 0.2166], ["O", 0.9245, 0.022, 0.0441], ["O", 0.79, 0.1538, 0.1443], ["O", 0.0469, 0.977, 0.2336], ["Zr", 0.0545, 0.1345, 0.1104], ["O", 0.3516, 0.2643, 0.0213], ["Sn", 0.7836, 0.1742, 0.4683], ["O", 0.9064, 0.8112, 0.5301], ["O", 0.2385, 0.5151, 0.6013], ["Sn", 0.4479, 0.6411, 0.9503], ["O", 0.5097, 0.3983, 0.494], ["O", 0.8739, 0.09, 0.6062], ["O", 0.2558, 0.7599, 0.553], ["Zr", 0.8237, 0.6234, 0.1952], ["Sn", 0.9075, 0.6159, 0.5092], ["Sn", 0.5136, 0.2666, 0.3885], ["Sn", 0.7548, 0.0673, 0.9927], ["O", 0.6042, 0.357, 0.0399], ["O", 0.3938, 0.13, 0.8584], ["O", 0.8668, 0.3674, 0.9546], ["Zr", 0.5003, 0.2793, 0.9081], ["O", 0.1585, 0.215, 0.5277], ["Sn", 0.7445, 0.8477, 0.4515], ["Sn", 0.5999, 0.3814, 0.6432], ["O", 0.0389, 0.7529, 0.9276], ["O", 0.9988, 0.4539, 0.5334], ["O", 0.3509, 0.6579, 0.7958], ["O", 0.7558, 0.3134, 0.6119], ["O", 0.3204, 0.8948, 0.8675], ["O", 0.1944, 0.7234, 0.2533], ["O", 0.1911, 0.8416, 0.0562], ["O", 0.5061, 0.8169, 0.6736], ["Sn", 0.034, 0.4228, 0.0287], ["Sn", 0.092, 0.6942, 0.1041], ["O", 0.379, 0.0004, 0.1319], ["O", 0.7988, 0.012, 0.3738], ["O", 0.0635, 0.6875, 0.4452], ["O", 0.098, 0.2696, 0.9748], ["O", 0.5432, 0.1881, 0.2293], ["O", 0.6954, 0.9135, 0.6172], ["Sn", 0.3328, 0.8263, 0.7025], ["Zr", 0.6505, 0.6987, 0.6901], ["O", 0.1636, 0.4735, 0.3354], ["O", 0.9975, 0.2889, 0.7222], ["O", 0.3841, 0.1448, 0.3845], ["O", 0.0976, 0.9876, 0.534], ["O", 0.659, 0.3496, 0.8242], ["O", 0.731, 0.9091, 0.1036], ["Sn", 0.369, 0.4843, 0.7263], ["O", 0.516, 0.8185, 0.978], ["O", 0.2722, 0.9279, 0.3772], ["Sn", 0.6897, 0.2868, 0.1851], ["O", 0.6643, 0.6344, 0.1031], ["Sn", 0.2323, 0.2069, 0.8856], ["O", 0.1607, 0.8275, 0.7335], ["O", 0.9273, 0.2463, 0.4056], ["O", 0.8756, 0.5321, 0.3545], ["O", 0.4552, 0.3187, 0.7218], ["O", 0.2074, 0.1256, 0.2152], ["Sn", 0.0813, 0.8091, 0.5749], ["Sn", 0.2264, 0.6243, 0.4334], ["Sn", 0.5266, 0.9672, 0.5455], ["Sn", 0.69, 0.7787, 0.9884], ["O", 0.1847, 0.5297, 0.075], ["Sn", 0.0931, 0.4512, 0.6895], ["O", 0.0409, 0.5039, 0.859], ["O", 0.232, 0.3724, 0.7866], ["O", 0.8031, 0.5192, 0.774], ["O", 0.0105, 0.6394, 0.6693], ["O", 0.5373, 0.552, 0.6691], ["Sn", 0.8203, 0.9655, 0.7401], ["O", 0.3722, 0.5904, 0.3637], ["Sn", 0.2236, 0.9172, 0.2134], ["O", 0.8016, 0.139, 0.8299], ["O", 0.5804, 0.1062, 0.9791]]}, "run_times": ["r²SCAN and HSE06 on the channel's crystal in our DFT code (8 atoms): 8 s on 16 vCPUs (Intel Xeon).", "melt, quench and vibrations of the glass with PET-MAD, 6 runs (105 atoms): 1,659 to 2,196 s each on 4 vCPUs (AMD EPYC).", "r²SCAN relaxation of the glass in our DFT code, 6 runs (105 atoms): 96 to 334 s each on 16 vCPUs (AMD EPYC, Intel Xeon).", "levels of the glass in our DFT code, once with HSE06 and twice with dielectric-dependent PBE0, 6 runs (105 atoms): 301 to 720 s each on 16 vCPUs (AMD EPYC, Intel Xeon).", "melt and quench of the insulator on the channel with PET-MAD, 10 runs (285 atoms): 817 to 1,565 s each on 16 vCPUs (AMD EPYC, Intel Xeon).", "r²SCAN relaxation of the stack in our DFT code, 10 runs (381 atoms): 225 to 1,182 s each on 16 vCPUs (Intel Xeon)."]}